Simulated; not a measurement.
{"formula": "KNa2TiF6", "space_group": "P1", "property": "effective masses", "method": {"name": "r²SCAN+U without spin–orbit coupling or phonons, as the bare bands' conductivity masses, averaged over each edge's carriers at 300 K", "program": "The DFT code and BoltzTraP2 26.3.1"}, "notes": ["A carrier's mass is the harmonic mean over directions.", "The distance to the next band is the least at one k-point, among the states within 0.1 eV of the edge.", "A density-of-states mass is that of one band with both spins which would hold as many carriers.", "The moments are held in their order, which a real crystal may have lost at 300 K. Another order, even of nearly the same energy, can halve or double a heavy mass.", "Values are capped at 50 mₑ. A heavier mass is only rough, and the interpolation's noise can make it far too light.", "These masses can depend strongly on the U, and with the same U two codes differed by a quarter in one of our tests. Real carriers in such a crystal may hop as small polarons, which are left out.", "Coordinates of k are in the reciprocal axes of the conventional cell.", "The remaining notes are on the crystal's structure and ground state.", "In our tests on five chlorides and bromides, the gap in r²SCAN with a U was up to 1.5 eV too narrow. We have tested no fluoride, whose gap may be several eV too narrow.", "r²SCAN+U can choose the wrong magnetic order, or give one to a crystal that really has none.", "A U can give moments to a compound with one d electron that really has none, as it does the metal SrVO₃, and VO₂, whose ions really pair.", "With a U, an order of the d orbitals can distort a crystal far more than it really does."], "caution": "Some of these results are doubtful; see the notes after them.", "structure": {"cell": {"a": 5.747, "b": 5.771, "c": 6.089, "alpha": 61.83, "beta": 89.45, "gamma": 60.27}, "sites": [["K", "1a", 0, 0, 0], ["Na", "1a", 0.276, 0.441, 0.8351], ["Na", "1a", 0.7893, 0.4246, 0.377], ["Ti", "1a", 0.4827, 0.038, 0.4439], ["F", "1a", 0.1167, 0.4502, 0.1997], ["F", "1a", 0.2521, 0.9092, 0.635], ["F", "1a", 0.4376, 0.9239, 0.1911], ["F", "1a", 0.562, 0.2026, 0.6408], ["F", "1a", 0.6457, 0.2376, 0.2033], ["F", "1a", 0.8417, 0.6018, 0.645]], "relaxed_in": "r²SCAN+U (U = 1.4 eV on Ti)", "starting_structure": "a calculated one from the Alexandria database"}, "values": {"electron_mass_mₑ": "over 50", "electron_masses_by_direction_mₑ": {"at 23° from the normal to the ab plane": "over 50", "at 2° from b": "over 50", "at 7° from the normal to the bc plane": "over 50"}, "electron_density_of_states_mass_mₑ": 42, "effective_density_of_conduction_states_at_300_K_per_cm3": 6.7e+21, "conduction_bottom_at": "Γ", "distance_to_the_next_conduction_band_of_its_spin_eV": 0.0, "distance_to_the_conduction_bottom_of_the_other_spin_eV": 0.65, "hole_mass_mₑ": "over 50", "hole_masses_by_direction_mₑ": {"at 5° from [1−11]": "over 50", "at 4° from b": "over 50", "at 4° from [10−1]": "over 50"}, "hole_density_of_states_mass_mₑ": 25, "effective_density_of_valence_states_at_300_K_per_cm3": 3.2e+21, "valence_top_at": "zone-boundary point k = (0.5, 0, 0)", "distance_to_the_next_valence_band_of_its_spin_eV": "over 3", "distance_to_the_valence_top_of_the_other_spin_eV": "over 3"}, "ground_state": {"method": "r²SCAN+U", "program": "dft", "energy_above_hull_meV_per_atom": 45, "magnetic_order": "ferromagnetic", "kind_of_order_is_decided_in_this_method": false}, "notes_on_the_results": {"notes": ["The conduction band comes within 0.02 eV of its bottom at the zone-boundary point k = (0.5, 0, 0) too.", "Electrons, whose edge lies at Γ: 140 mₑ at 23° from the normal to the ab plane, 380 at 2° from b and 510 at 7° from the normal to the bc plane, with a harmonic mean of 260. Their band comes within 0.02 eV of that edge at the zone-boundary point k = (0.5, 0, 0), where the gap counts as direct. Their density-of-states mass, that of one band with both spins which would hold as many carriers as all their valleys do, is 41.6 mₑ. At the edge's own wavevector, the next band of its spin lies 0.02 eV higher. Among the states within 0.1 eV of the edge, that vertical distance falls to zero. The other spin's edge lies about 0.65 eV higher.", "Holes, whose edge lies at the zone-boundary point k = (0.5, 0, 0): 58 mₑ at 5° from [1−11], 270 at 4° from b and 6100 at 4° from [10−1], with a harmonic mean of 140. Their density-of-states mass, that of one band with both spins which would hold as many carriers as all their valleys do, is 25.1 mₑ. At the edge's own wavevector, the next band of its spin lies 4.55 eV lower. Among the states within 0.1 eV of the edge, that vertical distance falls to about 4.53 eV. The other spin's edge lies about 4.48 eV lower.", "The remaining notes are on the crystal's structure and ground state.", "The crystal's relaxation began in space group R3 with 10 atoms in the primitive cell, and didn't keep that symmetry.", "The magnetic order is undecided, since the lowest states are too close to rank with confidence."], "on_the_method": {"known_error": "We have no test on magnets or on bands as narrow as its electrons' and holes', whose masses depend strongly on the functional and the U, and whose real carriers often hop as small polarons."}}, "run_times": {"this_property": ["r²SCAN+U single point with band energies, 5 runs (10 atoms, 336 k-points, spin-polarised): from 28 s (bands at 40 k-points) to 78 s (bands at 320 k-points) on 16 vCPUs, summing to 4.1 min.", "BoltzTraP2, band interpolation and Boltzmann transport (10 atoms, 3 bands, 172 irreducible k-points): 5 s on 4 vCPUs (AMD EPYC).", "Together these used 66 vCPU-minutes."]}}